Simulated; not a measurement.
{"formula": "Ti2Ni2Cu2InGa", "space_group": "P-4m2", "property": "orbital make-up of the electronic states", "method": {"name": "r²SCAN, with Löwdin's projections of the states", "program": "our DFT code", "known_error": "In our tests on 61 crystals, our DFT code and VASP agreed within 0.05 eV on a centre and 1 point on a share nine times in ten, but another choice of orbitals often changes a share by 10 to 60% of itself, and typically moves a centre by 0.1 eV, or by 0.3 for an early metal's d and 0.7 for a metal's p."}, "notes": ["Our DFT code projects the states on free atoms' orbitals, made orthogonal by Löwdin's method, and our own script averages over energy, so counts and shares are approximate.", "A shell's centre is the mean energy of the middle 80% of its filled states, over all its element's atoms, and its marks are the means around their 10% and 90% points. Its count includes its share of the bonds, so a formally empty shell has one too.", "Energies are from the Fermi level, and states are counted down to −12 eV, or −17 for Ti 3d, In 5s, In 5p, Ga 4s and Ga 4p. A shell may have gaps between its marks, so its centre is a mean and needn't be a level. Weight in a distant band can pull a mark far out, and the centre too.", "Densities of states are of both spins, and are converged to about 5%, except beside narrow peaks and in dips. Those at the Fermi level are averaged over about 0.1 eV, so beside a steep edge they take in its tail.", "The rest of the states lies in shells that aren't named, such as most elements' outer s, or in no orbital, as between the atoms. Most metals' empty p shells aren't projected on, so their neighbours' counts and shares take in part of that weight.", "These states are calculated without spin–orbit coupling, which would split In 5p."], "structure": {"cell": {"a": 4.228, "c": 6.076}, "sites": [["Ti", "1a", 0, 0, 0], ["Ti", "1c", 0.5, 0.5, 0.5], ["Ni", "2g", 0, 0.5, 0.2676], ["Cu", "2g", 0, 0.5, 0.7322], ["In", "1b", 0.5, 0.5, 0], ["Ga", "1d", 0, 0, 0.5]], "relaxed_in": "r²SCAN", "starting_structure": "a calculated one from the Open Quantum Materials Database"}, "values": {"filled_shells": {"Ti 3d": {"electrons_per_atom": 3.0, "centre_eV": -2.07, "lower_mark_eV": -5.0, "upper_mark_eV": -0.2}, "Ni 3d": {"electrons_per_atom": 8.9, "centre_eV": -2.04, "lower_mark_eV": -3.3, "upper_mark_eV": -1.0}, "Cu 3d": {"electrons_per_atom": 9.7, "centre_eV": -3.61, "lower_mark_eV": -4.4, "upper_mark_eV": -2.3}, "In 5s": {"electrons_per_atom": 1.2, "centre_eV": -6.89, "lower_mark_eV": -8.7, "upper_mark_eV": -2.9}, "In 5p": {"electrons_per_atom": 2.9, "centre_eV": -3.34, "lower_mark_eV": -6.1, "upper_mark_eV": -0.8}, "Ga 4s": {"electrons_per_atom": 1.2, "centre_eV": -7.53, "lower_mark_eV": -9.3, "upper_mark_eV": -3.3}, "Ga 4p": {"electrons_per_atom": 2.9, "centre_eV": -3.5, "lower_mark_eV": -6.1, "upper_mark_eV": -0.7}}, "states_at_the_fermi_level_per_eV_per_atom": 0.46, "mean_states_per_eV_per_atom_in_ranges_from_the_fermi_level": {"−1.5 to 0 eV": 0.69, "−0.3 to 0 eV": 0.65, "0 to 0.3 eV": 0.3, "0 to 1.5 eV": 0.72}, "shares_at_the_fermi_level_percent": {"Ti 3d": 51, "Ni 3d": 22, "Cu 3d": 8, "Ga 4p": 6, "In 5p": 5, "the rest": 7}, "states_at_the_fermi_level_per_eV_per_atom_of_its_element": {"Ti 3d": 0.93, "Ni 3d": 0.4, "Cu 3d": 0.15, "In 5s": 0.011, "In 5p": 0.17, "Ga 4s": 0.012, "Ga 4p": 0.24}}, "ground_state": {"method": "r²SCAN", "program": "our DFT code", "energy_above_hull_meV_per_atom": 14, "magnetic_order": "none"}, "notes_on_the_results": {"notes": ["Within 1.5 eV of the Fermi level the density of states, per eV and atom and averaged over about 0.1 eV, is highest (1.74) at +1.30 eV. Within 1.5 eV of the Fermi level it is lowest (0.24) at +0.30 eV."]}, "run_times": {"this_property": ["Our DFT code, r²SCAN single point with density of states (8 atoms, 486 k-points, 2,816-point k-mesh for the density of states): 30 s on 16 vCPUs (AMD EPYC)."]}}